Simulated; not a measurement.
{"series": "Knocking Al, kicked with any ligands of its own, off bare Al(110), along the normal, after a modification (12 in the cell, or 13.3 per nm²)", "what_changes": "the modifier, and with it the site", "about": "These values are gathered from the members' own records, and the series may have further members that aren't given here. A pair of members is compared in the methods that have both. The methods disagree on it if two put it in opposite orders, each by more than any stated margin, and it's otherwise too close to tell if one is within that margin. Signs are counted likewise. A percentage is null where the mean size is within the margin. Agreement between methods doesn't show that they're right.", "quantities": [{"quantity": "the least kick that takes it off, in eV", "methods_and_checks": ["Molecular dynamics in r²SCAN in VASP, on few k-points, with each threshold found to within 3%. Where surfaces are compared, each has one site, chosen for its few bonds to the host, and beside a foreign atom if any is. It needn't be the easiest site. A group's atoms all get the same velocity, and the threshold for a recoil of just one of them could be quite different. A sample was searched again in other functionals. Three thresholds in r²SCAN were checked against electron-beam damage. A threshold's largest part is the energy to free an atom, which was checked by 24 elements' cohesive energies, without zero-point or spin–orbit terms. In r²SCAN those are a mean of 0.36 eV (6%) off, and the differences between elements 0.51 eV (25%), of which 94% have the right sign. The three thresholds meet the marks that were set beforehand, but those differences miss theirs, of 20%, so a comparison between elemental solids is rough."], "members": [{"member": "added Br: AlBr₃ from atom 57, with 1 bond to Br", "note": "Its own record lists doubts.", "r²SCAN": 1.77}, {"member": "added Cl: AlCl₂ from atom 37, with 2 bonds to Cl", "note": "AlCl₃ leaves. Its own record lists doubts.", "r²SCAN": 2.71}, {"member": "added F: AlF from atom 57, with 4 bonds to F", "note": "Its own record lists doubts.", "r²SCAN": 9.39}]}, {"quantity": "the frozen removal energy, in eV", "methods_and_checks": ["In VASP, on few k-points. The energy to take the kicked atoms far away with every atom frozen, theirs and the slab's, as single points on the r²SCAN structure. The slab and the free atoms are each neutral, and each the lowest that a few starting spins led to. The other methods start from r²SCAN's electronic states, and only rVV10 has long-range dispersion. Nothing relaxes, so it's more than a desorption energy. It can't be measured."], "members": [{"member": "added Br: AlBr₃ from atom 57, with 1 bond to Br", "note": "Its own record lists doubts.", "r²SCAN": 1.38, "r²SCAN+rVV10": 1.99, "PBEsol": 1.33, "RPBE": 0.34}, {"member": "added Cl: AlCl₂ from atom 37, with 2 bonds to Cl", "note": "Its own record lists doubts.", "r²SCAN": 3.47, "r²SCAN+rVV10": 3.77, "PBEsol": 3.42, "RPBE": 2.67}, {"member": "added F: AlF from atom 57, with 4 bonds to F", "note": "Its own record lists doubts.", "r²SCAN": 7.74, "r²SCAN+rVV10": 7.93, "PBEsol": 7.2, "RPBE": 6.15}], "agreement": {"margin": 0.1, "all methods": {"on_each_member's_sign": {"agree": 3, "disagree": 0}, "on_each_pair's_order": {"agree": 3, "disagree": 0}}, "r²SCAN+rVV10 against r²SCAN": {"on_each_member's_sign": {"agree": 3, "disagree": 0}, "on_each_pair's_order": {"agree": 3, "disagree": 0}, "mean_difference": 0.367, "mean_absolute_difference_as_percent_of_the_mean_size": 8.7, "mean_absolute_difference_in_changes_between_members_as_percent_of_their_mean_size": 6.6}, "PBEsol against r²SCAN": {"on_each_member's_sign": {"agree": 3, "disagree": 0}, "on_each_pair's_order": {"agree": 3, "disagree": 0}, "mean_difference": -0.213, "mean_absolute_difference_as_percent_of_the_mean_size": 5.1, "mean_absolute_difference_in_changes_between_members_as_percent_of_their_mean_size": 7.7}, "RPBE against r²SCAN": {"on_each_member's_sign": {"agree": 3, "disagree": 0}, "on_each_pair's_order": {"agree": 3, "disagree": 0}, "mean_difference": -1.14, "mean_absolute_difference_as_percent_of_the_mean_size": 27.2, "mean_absolute_difference_in_changes_between_members_as_percent_of_their_mean_size": 12.4}}}]}